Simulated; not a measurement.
{"material": "amorphous Sr₀.₆Ta₀.₄O₁.₆ on monolayer MoS₂", "family": "amorphous insulators on monolayer channels", "design": {"channel": "MoS2", "host": "Sr", "guest": "Ta", "share": 0.4, "nitrogen": 0}, "what": "one periodic stack of amorphous Sr₀.₆Ta₀.₄O₁.₆ and monolayer MoS₂, with two interfaces", "formula": "Mo12Sr24Ta16H8O68S24", "method": "A stack is periodic, with one perfect trigonal prismatic sheet of 12 formula units between the two faces of a film of the insulator. The film was melted and quenched alone by the learned potential PET-MAD, with every mass set to 25 u, and four hydrogens on each face, which extra anions balance (two H₂O in an oxide). Restraints kept it within 21 Å, the anions apart, and each hydrogen on an anion near its face. That potential, with D3's dispersion, laid the sheet on the film and set the stack's height. Then r²SCAN+rVV10 relaxed its atoms for up to about eight steps at Γ, and r²SCAN at one other k-point lined up the sheet and the film's middle by the potentials at their atoms. The insulator's edges are medians over 6 cells of the glass alone, which PET-MAD quenched and r²SCAN relaxed. They are from PBE0 with 1/ε∞ of exact exchange, in one snapshot of PET-MAD's zero-point and 300 K vibrations. The sheet is cut from the 2H crystal, as r²SCAN+rVV10 relaxes that. Its edges are the free sheet's in HSE06, each moved as spin–orbit coupling moves r²SCAN's. The code is our DFT code, but for the crystal, the spin–orbit shifts and the glass's ε∞, which are VASP's.", "check_against_measurements": {"summary": "This method failed its check, against 20 barriers for holes by photoemission on MoS₂ and WS₂ of one or more layers. A change of insulator was 1.31 eV off (root mean square), where 0.5 was allowed and predicting no change gives 1.28. The values were 1.0 eV off, and the worst, one each of TiO₂ and ZnO, 2.5 eV. Three changes of channel on silica were 0.95 eV off, against 0.57. Six conduction edges by internal photoemission were from 0.4 eV too low to 1.4 eV too high. These figures are from before hydrogen was tethered to the anions in the melt. The channel's gap, which the barrier for electrons subtracts, is unchecked, as are the density, the permittivity and the bonds.", "properties": {}}, "caveats": ["The barriers rest on the dipoles of the film's faces, which the potential and the assumed amount of hydrogen set, and the standard errors leave that out. The potential feels no long-range field, and nothing keeps a film unpolarised. So a stack's barriers are for the film's middle, between faces whose own can differ by 2 eV. An insulator that is grown on a sheet may meet it quite differently, and its screening of the sheet's gap isn't included.", "A stack has a gap if r²SCAN gives it over 0.3 eV at its one k-point. The others are averaged in, and the mean is unsound if they are the majority.", "By our own rule, a cell is partly crystallised if its cations' strongest Bragg peak is over half a perfect crystal's. Glassy ones have 0.15 to 0.4 of it, and some lie between.", "The hybrid's gaps of these glasses can miss those of real films by about 2 eV either way. Silica's is 9.9 eV against a measured 8.9 (Afanas'ev and Stesmans, 2000).", "The quick quench leaves defects in some films, such as molecules of water, or silicon with under four anions."], "this_stack": {"electron_barrier_ev": 2.88, "hole_barrier_ev": 1.191, "r2scan_gap_at_one_k_point_ev": 1.674}, "mean_of_all_stacks": {"electron_barrier_ev": 3.399, "hole_barrier_ev": 0.674, "percent_with_a_gap": 100.0}, "partly_crystallised": false, "strongest_bragg_peak_of_the_cations": 0.396, "closest_pair_across_without_hydrogen": {"atoms": "S–O", "angstrom": 3.04}, "hydrogens_on_no_anion": 0, "oxygens_with_two_or_more_hydrogens": 1, "quench_ps": 15.0, "structure_from_learned_potential": {"lattice_angstrom": [[11.0, 0.0, 0.0], [-5.5, 9.526, 0.0], [0.0, 0.0, 26.865]], "sites_fractional": [["Mo", 0.1564, 0.6482, 0.0598], ["S", 0.8237, 0.3158, 0.0021], ["S", 0.8228, 0.3163, 0.1178], ["Mo", 0.3235, 0.9819, 0.0607], ["S", 0.9901, 0.6487, 0.0019], ["S", 0.9892, 0.648, 0.1178], ["Mo", 0.1567, 0.1484, 0.0605], ["S", 0.8254, 0.8163, 0.0019], ["S", 0.8218, 0.8141, 0.1172], ["Mo", 0.3217, 0.4807, 0.059], ["S", 0.9904, 0.1503, 0.0026], ["S", 0.9899, 0.1488, 0.1185], ["Mo", 0.4889, 0.8149, 0.0585], ["S", 0.1544, 0.4805, 0.0019], ["S", 0.1573, 0.4824, 0.1177], ["Mo", 0.4905, 0.3155, 0.0598], ["S", 0.1576, 0.9814, 0.003], ["S", 0.156, 0.9813, 0.1186], ["Mo", 0.6568, 0.6476, 0.0585], ["S", 0.3233, 0.3141, 0.0021], ["S", 0.3244, 0.3171, 0.1176], ["Mo", 0.825, 0.9825, 0.0597], ["S", 0.4888, 0.6477, 0.0008], ["S", 0.4899, 0.6478, 0.1147], ["Mo", 0.657, 0.1506, 0.0596], ["S", 0.3222, 0.8163, 0.0018], ["S", 0.3244, 0.8148, 0.1178], ["Mo", 0.8229, 0.482, 0.0597], ["S", 0.4892, 0.1478, 0.0023], ["S", 0.491, 0.1498, 0.1179], ["Mo", 0.9902, 0.8147, 0.0602], ["S", 0.6565, 0.4805, 0.0013], ["S", 0.6565, 0.4832, 0.1172], ["Mo", 0.9896, 0.3156, 0.0604], ["S", 0.658, 0.9838, 0.0016], ["S", 0.6574, 0.9825, 0.1158], ["Sr", 0.5787, 0.9461, 0.225], ["O", 0.1461, 0.0151, 0.8282], ["O", 0.6945, 0.0614, 0.8468], ["O", 0.9959, 0.2772, 0.5545], ["Ta", 0.9648, 0.8855, 0.6317], ["O", 0.8364, 0.8881, 0.6881], ["O", 0.7939, 0.8769, 0.8837], ["O", 0.9965, 0.3532, 0.6693], ["Ta", 0.8697, 0.0873, 0.5518], ["Sr", 0.7344, 0.5473, 0.6712], ["O", 0.4252, 0.8047, 0.4417], ["Sr", 0.8223, 0.3794, 0.5394], ["Sr", 0.9819, 0.1614, 0.8398], ["Ta", 0.1215, 0.5134, 0.8481], ["O", 0.7904, 0.5533, 0.4013], ["Sr", 0.5987, 0.0626, 0.4284], ["Sr", 0.515, 0.0258, 0.5731], ["O", 0.9487, 0.3772, 0.87], ["Ta", 0.1531, 0.7085, 0.5637], ["Sr", 0.1664, 0.0144, 0.5263], ["O", 0.5566, 0.7451, 0.7962], ["O", 0.7675, 0.9419, 0.2789], ["O", 0.0543, 0.825, 0.5866], ["O", 0.4315, 0.0301, 0.6556], ["Ta", 0.6338, 0.8749, 0.8536], ["Sr", 0.6202, 0.6798, 0.2954], ["O", 0.7313, 0.5124, 0.2958], ["O", 0.9348, 0.5579, 0.7143], ["Ta", 0.0386, 0.468, 0.7251], ["O", 0.4941, 0.8062, 0.8972], ["Ta", 0.467, 0.3724, 0.5712], ["Ta", 0.7132, 0.8009, 0.7485], ["O", 0.0047, 0.5694, 0.3649], ["O", 0.6937, 0.3241, 0.4585], ["Sr", 0.8593, 0.1237, 0.7034], ["O", 0.3809, 0.9653, 0.258], ["Sr", 0.8439, 0.8645, 0.4256], ["O", 0.0412, 0.0672, 0.6069], ["Sr", 0.0341, 0.7864, 0.7697], ["Sr", 0.3423, 0.81, 0.7002], ["O", 0.6567, 0.4538, 0.581], ["O", 0.225, 0.5896, 0.5367], ["O", 0.775, 0.2556, 0.369], ["O", 0.293, 0.8737, 0.5332], ["Sr", 0.2777, 0.1434, 0.6663], ["O", 0.4258, 0.4574, 0.5179], ["O", 0.6107, 0.8937, 0.7], ["Sr", 0.161, 0.6852, 0.445], ["Sr", 0.2254, 0.3572, 0.3273], ["Ta", 0.8451, 0.4091, 0.411], ["Ta", 0.6398, 0.804, 0.6434], ["O", 0.7044, 0.2345, 0.6226], ["Sr", 0.3843, 0.4835, 0.7605], ["Sr", 0.5284, 0.2232, 0.2995], ["Ta", 0.5939, 0.1888, 0.6788], ["Sr", 0.2359, 0.7223, 0.2977], ["Ta", 0.8878, 0.6385, 0.3309], ["O", 0.6804, 0.1719, 0.7345], ["O", 0.4846, 0.7641, 0.6048], ["O", 0.3958, 0.1796, 0.5646], ["O", 0.3066, 0.9775, 0.7522], ["Sr", 0.722, 0.2754, 0.8171], ["O", 0.2609, 0.5334, 0.4118], ["O", 0.6782, 0.1325, 0.2825], ["O", 0.497, 0.7003, 0.2262], ["O", 0.1467, 0.9106, 0.4389], ["O", 0.4703, 0.5219, 0.3635], ["O", 0.7188, 0.0822, 0.5174], ["O", 0.961, 0.3179, 0.7704], ["O", 0.9792, 0.4175, 0.4547], ["O", 0.2951, 0.2118, 0.27], ["O", 0.7754, 0.6794, 0.763], ["Ta", 0.7961, 0.0915, 0.3215], ["Ta", 0.3092, 0.1181, 0.791], ["O", 0.1412, 0.0956, 0.3598], ["O", 0.2383, 0.5536, 0.7145], ["O", 0.0339, 0.7545, 0.2868], ["O", 0.5817, 0.6502, 0.6916], ["O", 0.7668, 0.7473, 0.6104], ["O", 0.4657, 0.7683, 0.338], ["Sr", 0.5523, 0.4437, 0.4355], ["O", 0.8279, 0.9651, 0.7829], ["O", 0.2731, 0.2132, 0.4557], ["O", 0.8531, 0.7864, 0.3439], ["O", 0.9847, 0.1948, 0.3105], ["O", 0.4785, 0.229, 0.8224], ["Ta", 0.4479, 0.6719, 0.3968], ["O", 0.9362, 0.0068, 0.5065], ["O", 0.7528, 0.0005, 0.3848], ["Sr", 0.0248, 0.9857, 0.2838], ["O", 0.2163, 0.4226, 0.8301], ["O", 0.5394, 0.319, 0.6908], ["O", 0.2335, 0.5204, 0.2694], ["O", 0.1065, 0.6118, 0.7929], ["Sr", 0.1651, 0.371, 0.4821], ["O", 0.1258, 0.1344, 0.9063], ["O", 0.0777, 0.8981, 0.6842], ["O", 0.3674, 0.3814, 0.6251], ["O", 0.9945, 0.6189, 0.5237], ["O", 0.2195, 0.6462, 0.8985], ["O", 0.759, 0.9941, 0.6099], ["O", 0.1705, 0.6721, 0.6302], ["O", 0.5974, 0.6927, 0.4423], ["O", 0.4308, 0.131, 0.3843], ["Sr", 0.4754, 0.7072, 0.5171], ["Sr", 0.204, 0.4691, 0.6205], ["Ta", 0.2514, 0.0834, 0.4074], ["O", 0.271, 0.2304, 0.7483], ["H", 0.4802, 0.6539, 0.1947], ["H", 0.3171, 0.9772, 0.2369], ["H", 0.3178, 0.5671, 0.2489], ["H", 0.307, 0.2509, 0.2371], ["H", 0.7987, 0.8482, 0.9173], ["H", 0.3228, 0.7081, 0.9008], ["H", 0.15, 0.0804, 0.8822], ["H", 0.2093, 0.1979, 0.9247]]}, "structure_after_r2scan": {"lattice_angstrom": [[11.0, 0.0, 0.0], [-5.5, 9.526, 0.0], [0.0, 0.0, 26.865]], "sites_fractional": [["Mo", 0.1568, 0.5653, 0.058], ["S", 0.8235, 0.2317, 0.9998], ["S", 0.8236, 0.2322, 0.1163], ["Mo", 0.3232, 0.8981, 0.0581], ["S", 0.9905, 0.5654, 0.9997], ["S", 0.9902, 0.5649, 0.1163], ["Mo", 0.1561, 0.0644, 0.0582], ["S", 0.8237, 0.7325, 0.0003], ["S", 0.8231, 0.7308, 0.1165], ["Mo", 0.3224, 0.3979, 0.0576], ["S", 0.9888, 0.0642, 0.0004], ["S", 0.9907, 0.0657, 0.1168], ["Mo", 0.4897, 0.7319, 0.0584], ["S", 0.1557, 0.3984, 0.9996], ["S", 0.157, 0.3987, 0.1162], ["Mo", 0.4905, 0.2321, 0.0581], ["S", 0.1567, 0.898, 0.9999], ["S", 0.1565, 0.8981, 0.1165], ["Mo", 0.6568, 0.5647, 0.0579], ["S", 0.323, 0.2305, 0.0001], ["S", 0.3232, 0.232, 0.1161], ["Mo", 0.8235, 0.8987, 0.0589], ["S", 0.49, 0.5656, 0.9997], ["S", 0.4893, 0.5631, 0.1152], ["Mo", 0.6571, 0.0654, 0.058], ["S", 0.3243, 0.7322, 0.0002], ["S", 0.3227, 0.7316, 0.1164], ["Mo", 0.8236, 0.3986, 0.0581], ["S", 0.4902, 0.0648, 0.9999], ["S", 0.49, 0.0654, 0.1162], ["Mo", 0.9904, 0.7315, 0.0582], ["S", 0.657, 0.3982, 0.9997], ["S", 0.657, 0.3987, 0.1162], ["Mo", 0.99, 0.2317, 0.0582], ["S", 0.6572, 0.8984, 0.0004], ["S", 0.6564, 0.8988, 0.1166], ["Sr", 0.549, 0.9551, 0.226], ["O", 0.1818, 0.004, 0.8333], ["O", 0.7725, 0.1269, 0.8547], ["O", 0.9467, 0.2692, 0.5399], ["Ta", 0.9886, 0.9144, 0.6426], ["O", 0.8515, 0.938, 0.6906], ["O", 0.7778, 0.8634, 0.8878], ["O", 0.031, 0.4035, 0.6557], ["Ta", 0.8342, 0.0786, 0.5412], ["Sr", 0.7329, 0.548, 0.671], ["O", 0.3981, 0.8235, 0.4351], ["Sr", 0.8396, 0.4262, 0.5357], ["Sr", 0.031, 0.2281, 0.8217], ["Ta", 0.1613, 0.5886, 0.8394], ["O", 0.7662, 0.5677, 0.3988], ["Sr", 0.5657, 0.081, 0.4278], ["Sr", 0.5257, 0.076, 0.5832], ["O", 0.9792, 0.4708, 0.857], ["Ta", 0.1691, 0.7353, 0.5727], ["Sr", 0.1629, 0.0276, 0.5322], ["O", 0.5734, 0.8042, 0.7943], ["O", 0.741, 0.9611, 0.2785], ["O", 0.0797, 0.8507, 0.5992], ["O", 0.4209, 0.0571, 0.6608], ["Ta", 0.6733, 0.9328, 0.8523], ["Sr", 0.5947, 0.6955, 0.2926], ["O", 0.7054, 0.5272, 0.2923], ["O", 0.9509, 0.5919, 0.7118], ["Ta", 0.0699, 0.5132, 0.7124], ["O", 0.5233, 0.8857, 0.8901], ["Ta", 0.477, 0.3899, 0.5675], ["Ta", 0.7293, 0.8426, 0.7491], ["O", 0.9825, 0.5876, 0.3618], ["O", 0.6833, 0.346, 0.4592], ["Sr", 0.8539, 0.175, 0.6868], ["O", 0.3479, 0.9638, 0.2577], ["Sr", 0.8174, 0.8916, 0.4214], ["O", 0.0733, 0.0932, 0.6165], ["Sr", 0.0234, 0.7989, 0.7759], ["Sr", 0.3579, 0.839, 0.7118], ["O", 0.6659, 0.4675, 0.5798], ["O", 0.2236, 0.606, 0.5425], ["O", 0.7521, 0.2752, 0.3668], ["O", 0.3163, 0.8938, 0.543], ["Sr", 0.2778, 0.1794, 0.6812], ["O", 0.4306, 0.4888, 0.5215], ["O", 0.6173, 0.9204, 0.6965], ["Sr", 0.1437, 0.7086, 0.4463], ["Sr", 0.2004, 0.3733, 0.3291], ["Ta", 0.8263, 0.4291, 0.4093], ["Ta", 0.6544, 0.8233, 0.6439], ["O", 0.6942, 0.2561, 0.6481], ["Sr", 0.4184, 0.5188, 0.7641], ["Sr", 0.5134, 0.2548, 0.2994], ["Ta", 0.5692, 0.1958, 0.702], ["Sr", 0.2022, 0.7236, 0.2965], ["Ta", 0.8609, 0.6526, 0.3284], ["O", 0.6846, 0.1802, 0.7486], ["O", 0.5003, 0.7587, 0.6029], ["O", 0.4114, 0.2043, 0.5494], ["O", 0.3905, 0.0674, 0.7534], ["Sr", 0.7379, 0.3113, 0.8248], ["O", 0.238, 0.5496, 0.4093], ["O", 0.653, 0.1539, 0.2789], ["O", 0.4866, 0.7138, 0.2174], ["O", 0.1634, 0.9443, 0.4448], ["O", 0.4475, 0.5382, 0.3609], ["O", 0.6667, 0.0359, 0.5093], ["O", 0.9901, 0.3628, 0.7565], ["O", 0.9666, 0.4512, 0.4535], ["O", 0.2675, 0.2217, 0.2742], ["O", 0.7725, 0.7062, 0.7643], ["Ta", 0.7692, 0.114, 0.3199], ["Ta", 0.337, 0.1505, 0.8031], ["O", 0.098, 0.0958, 0.3671], ["O", 0.271, 0.5761, 0.7128], ["O", 0.007, 0.77, 0.285], ["O", 0.5963, 0.6769, 0.6929], ["O", 0.7947, 0.7748, 0.6188], ["O", 0.4391, 0.7792, 0.3324], ["Sr", 0.5293, 0.4626, 0.4342], ["O", 0.8494, 0.9872, 0.7912], ["O", 0.2484, 0.2426, 0.4579], ["O", 0.8242, 0.7987, 0.3421], ["O", 0.9591, 0.2129, 0.3108], ["O", 0.4922, 0.2639, 0.8404], ["Ta", 0.4233, 0.6893, 0.393], ["O", 0.9205, 0.9976, 0.5066], ["O", 0.7196, 0.0194, 0.3823], ["Sr", 0.9976, 0.0017, 0.2874], ["O", 0.2435, 0.4811, 0.8294], ["O", 0.541, 0.3466, 0.714], ["O", 0.2169, 0.5291, 0.2652], ["O", 0.1661, 0.6817, 0.7796], ["Sr", 0.1556, 0.4015, 0.4846], ["O", 0.1444, 0.17, 0.8943], ["O", 0.0929, 0.9326, 0.6991], ["O", 0.3889, 0.3856, 0.6265], ["O", 0.0142, 0.6633, 0.5292], ["O", 0.2535, 0.7213, 0.8903], ["O", 0.7602, 0.0162, 0.6057], ["O", 0.1947, 0.6991, 0.6395], ["O", 0.573, 0.7136, 0.4383], ["O", 0.4133, 0.1793, 0.3843], ["Sr", 0.4712, 0.757, 0.5134], ["Sr", 0.2764, 0.5279, 0.6228], ["Ta", 0.2327, 0.1127, 0.411], ["O", 0.2671, 0.2539, 0.7695], ["H", 0.4705, 0.6541, 0.1891], ["H", 0.2792, 0.9842, 0.244], ["H", 0.2979, 0.5758, 0.2434], ["H", 0.2747, 0.2601, 0.2413], ["H", 0.7545, 0.8171, 0.9195], ["H", 0.358, 0.7879, 0.8917], ["H", 0.1534, 0.0911, 0.8798], ["H", 0.2349, 0.2336, 0.9086]]}, "definitions": "The barrier for holes is the channel's valence edge less the insulator's, and that for electrons is the insulator's conduction edge less the channel's. By our own rule, the glass's valence edge passes over one filled level for every 20 anions, which in oxides usually puts it 0.2 to 0.7 eV under the highest, and with nitrogen can put it further. Its conduction edge passes over up to as many empty levels that are spread over fewer than ten atoms.", "run_times": ["r²SCAN and HSE06 on the channel in our DFT code, 2 runs (3 to 12 atoms): 8 to 30 s each on 16 vCPUs (AMD EPYC, Intel Xeon).", "melt, quench and vibrations of the glass with PET-MAD, 6 runs (104 atoms): 2,223 to 2,954 s each on 4 vCPUs (AMD EPYC).", "r²SCAN relaxation of the glass in our DFT code, 6 runs (104 atoms): 167 to 684 s each on 16 vCPUs (AMD EPYC).", "levels of the glass in our DFT code, once with HSE06 and twice with dielectric-dependent PBE0, 6 runs (104 atoms): 292 to 450 s each on 16 vCPUs (AMD EPYC).", "melt and quench of the film with PET-MAD, 16 runs (116 atoms): 788 to 2,060 s each on 4 vCPUs (AMD EPYC, Intel Xeon).", "relaxation of the sheet on the film with PET-MAD and D3, 16 runs (152 atoms): 304 to 1,054 s each on 4 vCPUs (AMD EPYC, Intel Xeon).", "r²SCAN+rVV10 relaxation of the stack in our DFT code, 16 runs (152 atoms): 74 to 151 s each on 16 vCPUs (AMD EPYC, Intel Xeon)."]}